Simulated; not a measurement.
{"formula": "KAsBr4", "space_group": "C2/c", "property": "band gap", "method": {"name": "HSE06, without phonons or spin–orbit coupling, but for the values that name the coupling", "program": "dft", "known_error": "In our tests on 150 semiconductors to which it gave 1 to 4 eV, HSE06 missed the measured gap by 0.3 eV on average, and was up to about 1 eV too narrow in ionic ones."}, "notes": ["HSE06's band edges were sought on its k-mesh, at points where the ground state's bands lie at or near their edges, and where its own levels pointed to a narrower gap. So a place that symmetry doesn't fix is usually taken from those bands, and is only rough.", "In our tests on 16 gaps under 4 eV, HSE06 with the coupling was 0.2 eV narrower than measured on average, and it can be 1 eV narrower in an ionic crystal.", "Coordinates of k are in the reciprocal axes of the conventional cell."], "caution": "The crystal's structure or ground state is in some doubt; see the notes after the results.", "values": {"band_gap_eV": 3.55, "gap_type": "direct", "valence_top_at": "near k = (0.18, 1, 0.12)", "conduction_bottom_at": "near k = (0.18, 1, 0.12)", "least_direct_gap_eV": 3.55, "band_gap_with_spin_orbit_eV": 3.49}, "structure": {"cell": {"a": 9.183, "b": 14.693, "c": 6.763, "beta": 122.26}, "sites": [["K", "4e", 0, 0.1131, 0.25], ["As", "4e", 0, 0.5845, 0.25], ["Br", "8f", 0.1539, 0.2994, 0.6775], ["Br", "8f", 0.2325, 0.4438, 0.2027]], "relaxed_in": "r²SCAN+rVV10", "starting_structure": "a calculated one from the Alexandria database"}, "ground_state": {"method": "r²SCAN+rVV10", "program": "dft", "energy_above_hull_meV_per_atom": 33, "band_gap_eV": 3.01, "magnetic_order": "none"}, "notes_on_the_results": {"notes": ["The gap with spin–orbit coupling is HSE06's, less the 0.06 eV that the coupling takes from the gap in r²SCAN on this structure.", "The remaining notes are on the crystal's structure and ground state.", "The crystal's strongest bonds, judged by their lengths, formed layers before its relaxation, and now form a three-dimensional network."]}, "run_times": {"this_property": ["HSE06 single point with band energies (12 atoms, 16 k-points, bands at 6 k-points): 11 s on 16 vCPUs (AMD EPYC).", "r²SCAN single point, 2 runs (12 atoms): 10 s (36 k-points) and 21 s (105 k-points) on 4 vCPUs (Intel Xeon).", "r²SCAN single point with band energies, 2 runs (12 atoms, 36 k-points): 5 s (bands at 39 k-points) and 7 s (bands at 79 k-points) on 16 vCPUs (AMD EPYC).", "r²SCAN single point with band energies, 2 runs (12 atoms, 36 k-points, bands at 17 k-points): 17 to 18 s each on 4 vCPUs (Intel Xeon).", "r²SCAN+SOC single point with band energies (12 atoms, 36 k-points, with a search for the band edges over many further k-points): 12 s on 16 vCPUs (Intel Xeon).", "Together these used 14 vCPU-minutes.", "Of these, the runs added for a study of the band edges with spin–orbit coupling (methods run: r²SCAN, r²SCAN+SOC) used 11 vCPU-minutes.", "A calculation may also rest on runs that weren't added for it."]}}